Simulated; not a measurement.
{"formula": "Zr2TiC3", "space_group": "P-3m1", "property": "relaxed structure and formation energy", "method": {"name": "r²SCAN", "program": "dft", "known_error": "On alloys and other crystals with few anions or none in our tests, it missed measured formation enthalpies by 0.05 eV per atom and volumes by 1.5% on average. Its competing phases and elements may have used any of our builds. Put on one zero, their energies agreed within 0.13 meV per atom in nine of ten, but about one magnetic run in fifty ended in another state."}, "notes": ["A learned potential took the relaxation's first steps, and DFT finished it. No distortion of lower symmetry was looked for, except any that an order of spins or orbitals brings, so the crystal may be unstable against one.", "The hull is built from a list of measured and predicted phases of these elements, in the same method. Most of those were relaxed by a learned potential and then loosely by DFT, which in a few left the potential's cell as it was.", "In our tests the cohesive energies of 22 transition metals missed by 0.4 eV per atom on average, and a compound carries its elements' errors in proportion.", "The states at the Fermi level are averaged over about 0.1 eV.", "A label such as C1 counts that element's sites, in the structure's order.", "Our list of phases has no other structure of this formula, so none was compared."], "values": {"formation_energy_eV_per_atom": -0.939, "energy_above_hull_meV_per_atom": 56, "cohesive_energy_eV_per_atom": 7.42, "band_gap_eV": 0.0, "states_at_fermi_level_per_eV_per_atom": 0.13, "unenhanced_sommerfeld_coefficient_mJ_per_K2_per_mol_of_atoms": 0.32, "density_g_per_cm3": 6.09, "volume_Å3_per_atom": 12.11, "magnetic_order": "none", "dimensions_of_bonding": 3, "is_polar": false, "nearest_neighbours_Å": {"Ti–C": 2.24, "Zr–C": 2.33}, "neighbours": {"Zr": "6 C at 2.33 Å, 3 Ti at 3.20 Å and 9 Zr (6 at 3.25 and 3 at 3.33 Å) [ZrC₆ octahedron]", "Ti": "6 C at 2.24 Å, 6 Zr at 3.20 Å and 6 Ti at 3.25 Å [TiC₆ octahedron, angles 87 to 93°]", "C1": "6 Zr at 2.33 Å", "C2": "3 Ti at 2.24 Å and 3 Zr at 2.33 Å"}, "lowest_mixture_of_other_formulas": [{"formula": "ZrC", "space_group": "Fm-3m", "share_of_atoms": 0.667, "formation_energy_eV_per_atom": -1.003, "structure_is_from": "the Materials Project"}, {"formula": "TiC", "space_group": "Fm-3m", "share_of_atoms": 0.333, "formation_energy_eV_per_atom": -0.98, "structure_is_from": "the Materials Project"}], "energy_above_that_mixture_meV_per_atom": 56}, "structure": {"cell": {"a": 3.253, "c": 7.93}, "sites": [["Zr", "2d", "1/3", "2/3", 0.3263], ["Ti", "1a", 0, 0, 0], ["C", "1b", 0, 0, 0.5], ["C", "2d", "1/3", "2/3", 0.8467]], "relaxed_in": "r²SCAN", "before_relaxation": {"source": "a calculated one from the Open Quantum Materials Database", "space_group": "P-3m1", "cell": {"a": 3.257, "c": 7.924}, "sites": [["Zr", "2d", "1/3", "2/3", 0.3259], ["Ti", "1a", 0, 0, 0], ["C", "1b", 0, 0, 0.5], ["C", "2d", "1/3", "2/3", 0.848]]}}, "notes_on_the_results": {"notes": ["Through its 6 C, Zr shares edges with 9 Zr and 3 Ti, and corners with 3 Zr (Zr–C–Zr 180°) and 3 Ti. Through its 6 C, Ti shares edges with 6 Zr and 6 Ti, and corners with 6 Zr.", "The formation energy is relative to ω-Zr (lower in r²SCAN than its usual form), ω-Ti (lower in r²SCAN than its usual form) and graphite.", "No lower state came from starting with parallel spins.", "Its electrons could fill whole bands, but these overlap the next by at least 1.47 eV."]}, "run_times": {"relaxation_and_ground_state": ["The learned potential PET-MAD, first guess at the structure, which DFT may not use (6 atoms): 10 s on 4 vCPUs (AMD EPYC).", "r²SCAN single point, 5 runs (6 atoms): from 3 s (144 k-points, spin-polarised) to 6 s (605 k-points, light settings) on 4 vCPUs, summing to 24 s.", "r²SCAN relaxation (6 atoms, 576 k-points, 5 steps): 6 s on 4 vCPUs (AMD EPYC 9R45).", "r²SCAN single point with band energies (6 atoms, 576 k-points, bands at 323 k-points): 6 s on 4 vCPUs (AMD EPYC 9R45).", "Together these used 3.1 vCPU-minutes."]}}